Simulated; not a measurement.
{"formula": "GdRu2Si2", "space_group": "I4/mmm", "property": "Mössbauer parameters", "of": {"nucleus": "99Ru"}, "method": {"name": "r²SCAN", "program": "dft", "known_error": "In our tests its isomer shifts missed 11 measured ones by 0.06 mm/s on average, of a range of 1.9."}, "notes": ["The parameters are for atoms at rest. Velocities are for the γ ray of 89.4 keV. The coupling is eQVzz, for the excited level's tabulated quadrupole moment Q of +231 mb (Stone, IAEA, INDC(NDS)-0833, 2021).", "The hyperfine field rests on the calculated magnetic order, leaves out its orbital and dipolar parts, which can be as large, and isn't given as a value. In our tests on two oxides, with parallel spins, it was 0.9 and 2.9 times the measured one.", "The isomer shift is against Ru metal, from the density at the nucleus by a straight line that is fitted to the measured shifts of 11 sites. Four of those are complex ions, which we calculated in salts of our own choice. We haven't compared this nucleus's calculated couplings with measured ones.", "Spin–orbit coupling is left out, which can move the gradients at and beside Gd. In our tests it moved some heavy elements' by next to nothing, and Bi's in Bi₂Se₃ by over half.", "The gradients are those of the magnetic state, whose order, uneven filling of the orbitals or slight distortion can give a site a gradient or an asymmetry that the structure's symmetry forbids.", "The remaining notes are on the crystal's structure and ground state.", "r²SCAN can choose the wrong magnetic order in a metal."], "caution": "The crystal's structure or ground state is in some doubt; see the notes after the results.", "structure": {"cell": {"a": 4.173, "c": 9.607}, "sites": [["Gd", "2a", 0, 0, 0], ["Ru", "4d", 0, 0.5, 0.25], ["Si", "4e", 0, 0, 0.3663]], "relaxed_in": "r²SCAN", "starting_structure": "a calculated one from the Materials Project"}, "values": {"sites": {"Ru": {"isomer_shift_mm_per_s": -0.29, "quadrupole_coupling_mm_per_s": 0.48, "Vzz_1e21_V_per_m2": 6.22, "asymmetry": 0, "Vzz_axis": "along c", "contact_hyperfine_field_T": null}}}, "ground_state": {"method": "r²SCAN", "program": "dft", "energy_above_hull_meV_per_atom": 0, "magnetic_order": "ferromagnetic", "kind_of_order_is_decided_in_this_method": false}, "notes_on_the_results": {"notes": ["At Ru the calculation gives a contact hyperfine field of −3.9 T, counted as positive along the crystal's net spin moment.", "By Löwdin's projections, Ru's d orbitals hold 7.55 electrons, and dxy + dx²−y² − (dxz + dyz)/2 − dz² is −0.17, with z along the axis of Vzz. These counts move charge from anions to cations, so they compare only between sites with like neighbours, and to about 0.03 electron. A positive imbalance makes Vzz more positive, but uneven p orbitals, which aren't counted, often outweigh it.", "The remaining notes are on the crystal's structure and ground state.", "The magnetic order is undecided, since the lowest states are too close to rank with confidence."]}, "run_times": {"this_property": ["r²SCAN single point with electric field gradients (5 atoms, 4,800 k-points, spin-polarised): 31 s on 16 vCPUs (Intel Xeon).", "r²SCAN single point with electric field gradients (5 atoms, 2,304 k-points, spin-polarised): 2.1 min on 4 vCPUs (Intel Xeon).", "r²SCAN single point (5 atoms, 1,152 k-points, spin-polarised): 69 s on 4 vCPUs (Intel Xeon).", "Together these used 21 vCPU-minutes."]}}